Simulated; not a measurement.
{"formula": "Zr3Pt3Sb4", "space_group": "I-43d", "property": "Bader charges", "method": {"name": "r²SCAN, with Bader's analysis of the density", "program": "our DFT code", "known_error": "In our tests on over 100 crystals, our DFT code's and VASP's mean charges of an element differed by 0.01 e in the median, and by about 0.3 e at most, in perchlorates, where our DFT code's match a calculation with all the electrons."}, "notes": ["A Bader charge is not an oxidation state: in a salt it's usually smaller, and in an alloy it also counts how the atoms share the space.", "Our own script averages the atoms' charges, and gives any maximum of the density on a bond between two like atoms of a non-metal or metalloid to those atoms.", "The values leave out spin–orbit coupling."], "caution": "The crystal's structure or ground state is in some doubt; see the notes after the results.", "values": {"mean_charges_e": {"Zr": 1.75, "Pt": -1.56, "Sb": -0.14}, "mean_basin_volumes_Å3": {"Zr": 14.8, "Pt": 23.5, "Sb": 24.0}}, "structure": {"cell": {"a": 9.447}, "sites": [["Zr", "12a", 0.375, 0, 0.25], ["Pt", "12b", 0.875, 0, 0.25], ["Sb", "16c", 0.0903, 0.0903, 0.0903]], "relaxed_in": "r²SCAN", "starting_structure": "a calculated one from the Materials Project"}, "ground_state": {"method": "r²SCAN", "program": "our DFT code", "energy_above_hull_meV_per_atom": 64, "magnetic_order": "none"}, "notes_on_the_results": {"notes": ["The remaining notes are on the crystal's structure and ground state.", "Without spin–orbit coupling, a narrow gap in r²SCAN of a compound of Sb, Te, Hg or Tl can be too wide as well as too narrow."]}, "run_times": {"this_property": ["Our DFT code, r²SCAN single point with Bader charges (20 atoms, 5×5×5 k-mesh): 57 s on 4 vCPUs (AMD EPYC)."]}}